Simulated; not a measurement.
{"formula": "Ir5Zn2SiB2", "space_group": "P4/mbm", "property": "Mössbauer parameters", "of": {"nucleus": "193Ir"}, "method": {"name": "r²SCAN", "program": "dft", "known_error": "These runs use's own PAW data, which differ from the ground state's."}, "notes": ["Spin–orbit coupling is left out, which can move the gradients at and beside Ir. In our tests it moved some heavy elements' by next to nothing, and Bi's in Bi₂Se₃ by over half."], "caution": "Some of these results are doubtful; see the notes after them.", "structure": {"cell": {"a": 9.312, "c": 2.857}, "sites": [["Ir", "2c", 0, 0.5, 0.5], ["Ir", "8j", 0.0794, 0.2053, 0.5], ["Zn", "4g", 0.1739, 0.6739, 0], ["Si", "2a", 0, 0, 0], ["B", "4g", 0.3729, 0.8729, 0]], "relaxed_in": "r²SCAN", "starting_structure": "a calculated one from the Alexandria database"}, "values": {"sites": {"Ir1": {"isomer_shift_mm_per_s": -0.57, "quadrupole_splitting_mm_per_s": 1.42, "Vzz_1e21_V_per_m2": 9.21, "asymmetry": 0.05, "Vzz_axis": "at right angles to c"}, "Ir2": {"isomer_shift_mm_per_s": -0.78, "quadrupole_splitting_mm_per_s": 1.02, "Vzz_1e21_V_per_m2": 6.59, "asymmetry": 0.16, "Vzz_axis": "at right angles to c"}}, "mean_isomer_shift_mm_per_s": -0.73}, "ground_state": {"method": "r²SCAN", "program": "dft", "energy_above_hull_meV_per_atom": 18, "magnetic_order": "none"}, "notes_on_the_results": {"notes": ["The parameters are for atoms at rest. Velocities are for the γ ray of 73 keV. The splitting has the sign of eQVzz, for the ground level's tabulated quadrupole moment Q of +751 mb (Stone, IAEA, INDC(NDS)-0833, 2021). A site's number counts its element's sites in the structure's order.", "At Ir1, a coarser mesh of k-points changes the quadrupole splitting by 0.07 mm/s.", "At Ir2, a coarser mesh of k-points changes the quadrupole splitting by 0.11 mm/s.", "By Löwdin's projections in the DFT code, Ir1's d orbitals hold 8.04 electrons, and dxy + dx²−y² − (dxz + dyz)/2 − dz² is −0.42, with z along the axis of Vzz; Ir2's d orbitals hold 8.11 electrons, and dxy + dx²−y² − (dxz + dyz)/2 − dz² is −0.31, with z along the axis of Vzz. These counts move charge from anions to cations, so they compare only between sites with like neighbours, and to about 0.03 electron. A positive imbalance makes Vzz more positive, but uneven p orbitals, which aren't counted, often outweigh it.", "The isomer shift is against Ir metal, from the density at the nucleus by a straight line that is fitted to the measured shifts of 7 sites. So few sites make the known error itself unsure, and five of them are complex ions, which we calculated in salts of our own choice."]}, "run_times": {"this_property": ["r²SCAN single point with electric field gradients (20 atoms, 750 k-points): 54 s on 4 vCPUs (Intel Xeon).", "r²SCAN single point with electric field gradients on a coarser k-mesh as a check (20 atoms, 352 k-points): 36 s on 4 vCPUs (Intel Xeon).", "r²SCAN single point (20 atoms, 352 k-points): 11 s on 16 vCPUs (AMD EPYC).", "Together these used 8.9 vCPU-minutes."]}}